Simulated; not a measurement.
{"property": "XPS core-level shifts at a defect", "host": "hexagonal La₂O₃", "formula": "La2O3", "space_group": "P-3m1", "defect": "Si on a site of La next to a vacancy of O", "symbol": "Si_La–v_O(+3)", "charge": 3, "series": ["Core-level shifts of Si in hexagonal La₂O₃", "Core-level shifts of the host's atoms around a guest on a site of La next to a vacancy of O in hexagonal La₂O₃"], "method": "Every value is calculated by DFT, and not measured, in the plane-wave PAW program VASP 6.6.1. The cell has 120 sites, on a lattice from r²SCAN in our DFT code, with one mean-value k-point, a cutoff of 410 eV and the PAW files La, O and Si_GW. The start is the lowest state of this charge in an earlier search of many sites, shapes and spins, in r²SCAN and HSE06. Its relaxation is in the meta-GGA r²SCAN, as a closed shell. That state's bonds, charges and core levels are used to choose at most three atoms, within 5.5 Å of the defect. On that structure, r²SCAN, the screened hybrid HSE06 and the GGA PBEsol give each one's binding energy as the difference of two total energies (ΔSCF), without and with a whole core hole. Its electron leaves the cell, the valence electrons relax, and the atoms and the other core electrons are held. The hole has no spin, and there is no spin–orbit coupling. Such an energy holds a constant of the PAW file, so only its shift is given, from a reference in the same supercell. Our own code aligns each cell with the perfect one by its far atoms' core levels, and takes out the potential of a charged defect's images, as Kumagai and Oba's point charges (Phys. Rev. B 89, 195205) in the crystal's calculated static permittivity. Bader charges are from critic2, with the smooth valence density summed in the whole density's basins, so they can differ from all-electron ones. The warm-ups start from neutral atoms' density, which in a charged cell draws a harmless warning from VASP's mixer (BRMIX).", "definitions": "A positive shift is to a higher binding energy. It's that between two peaks of one sample, with one Fermi level, in the limit of few defects. A defect that moves the Fermi level also moves all the peaks together, which isn't counted. A charged defect's own potential is counted, with no screening by free carriers or by a nearby defect of the other sign. The initial-state part is from the Kohn–Sham core level in the ground state, and the screening part is the rest, which is negative where the electrons screen the hole better than at the reference. The final state is the one that an SCF with a closed shell reached, and there are no satellites, widths or intensities. Few atoms lie beside a dilute defect, so a shift doesn't show that its peak could be seen. A small v is a vacancy.", "lab_check": "This method missed its lab check, whose mark was a mean miss of 25%. On 36 shifts of a host's atom with one or two known bonds changed, r²SCAN's mean miss was 0.63 eV, or 56% of the measured shifts' mean size (59% in HSE06 and 52% in PBEsol). Of the 34 that were measured at 0.3 eV or more, it gave 33 the right sign and 1 almost no shift, but it gave the smaller shift of Si–H in silicon the wrong sign. All are lines of O, C, Si, Ge or As, so no metal's line was checked, and none was measured at a lone defect in a bulk crystal. They are of the same bond at a surface, at an interface or in a film, where its strain, screening and charge differ. Our shift was too large in 13 of the 14 where our defect was charged (mostly O–H), and too small in 15 of the 22 where it was neutral. On 6 shifts between two forms of a guest, mostly in heavily doped or implanted samples, r²SCAN's mean miss was 2.55 eV (89%), with every sign right. Most of that miss is from two shifts in SiO₂ between forms of opposite charge, which it made about 2.5 times too large.", "known_error": "In our tests in r²SCAN, a cell about twice as large moved 35 shifts at 16 charged defects by a mean 0.02 eV (1.5% of their mean size) and at most 0.08, and 12 shifts at 6 neutral ones by a mean 0.04 eV (6%) and at most 0.15, at a deep defect in silicon. A cutoff of 600 eV with harder PAW files for the light elements moved 20 shifts by a mean 0.01 eV (0.7%). Like atoms' core levels in the perfect cells differ by up to 0.04 eV, and mostly by under 0.01, so a shift of under 0.1 eV means little. Searching 61 defects again, with three times the random moves, found a lower state at 7 of their 183 stable charges (4%).", "notes": ["In our tests on a few gas molecules, the frozen core of this PAW file for Si made Si 2p shifts about 10% larger than all-electron ΔSCF's in PySCF with bonds to F or Cl, and about 20% with bonds to O."], "lines": [{"line": "Si 2p", "atom": "Si2", "which": "the defect's own Si", "neighbours_in_r²SCAN": "4 O at 1.66 to 1.68 Å", "Bader_charge_in_r²SCAN_e": 3.15, "against": "the line of Si_La(+1) in the same crystal", "shift_eV": {"r²SCAN": 0.17, "HSE06": 0.17, "PBEsol": 0.16}, "agreement_between_methods": "The three methods agree on the sign. They span 0.01 eV, or 6% of their mean size.", "parts_in_r²SCAN_eV": {"initial_state": 0.17, "screening": 0.0}, "alignment_and_images_included_in_r²SCAN_eV": 0.19, "reference_sites_in_r²SCAN": [{"neighbours": "4 O at 1.65 to 1.68 Å", "Bader_charge_e": 3.15}]}, {"line": "O 1s", "atom": "O3", "which": "the O whose bonds the defect changes most, or one of several such, which is on or near a site of its own, 1.7 Å from the nearest part of the defect", "neighbours_in_r²SCAN": "1 Si at 1.66 Å and 3 La at 2.57 to 3.16 Å", "Bader_charge_in_r²SCAN_e": -1.57, "against": "the line of O on the same kind of site in the perfect crystal", "shift_eV": {"r²SCAN": 1.37, "HSE06": 1.4, "PBEsol": 1.22}, "shift_from_the_mean_line_of_all_its_sites_eV": {"r²SCAN": 1.5, "HSE06": 1.53, "PBEsol": 1.34}, "agreement_between_methods": "The three methods agree on the sign. They span 0.18 eV, or 14% of their mean size.", "parts_in_r²SCAN_eV": {"initial_state": 0.82, "screening": 0.55}, "alignment_and_images_included_in_r²SCAN_eV": 0.16, "reference_sites_in_r²SCAN": [{"share": 0.33, "neighbours": "6 La at 2.73 Å", "Bader_charge_e": -1.44, "shift_from_the_mean_eV": -0.26}, {"is_this_atom's": true, "share": 0.67, "neighbours": "4 La at 2.37 to 2.45 Å", "Bader_charge_e": -1.36, "shift_from_the_mean_eV": 0.13}]}, {"line": "O 1s", "atom": "O6", "which": "of the O at and around the defect, the one with the largest initial-state shift, which is on or near a site of its own, 1.7 Å from the nearest part of the defect", "neighbours_in_r²SCAN": "1 Si at 1.68 Å and 3 La at 2.45 to 2.51 Å", "Bader_charge_in_r²SCAN_e": -1.54, "against": "the line of O on the same kind of site in the perfect crystal", "shift_eV": {"r²SCAN": 1.62, "HSE06": 1.68, "PBEsol": 1.49}, "shift_from_the_mean_line_of_all_its_sites_eV": {"r²SCAN": 1.75, "HSE06": 1.81, "PBEsol": 1.62}, "agreement_between_methods": "The three methods agree on the sign. They span 0.19 eV, or 12% of their mean size.", "parts_in_r²SCAN_eV": {"initial_state": 0.98, "screening": 0.64}, "alignment_and_images_included_in_r²SCAN_eV": 0.14, "reference_sites_in_r²SCAN": [{"share": 0.33, "neighbours": "6 La at 2.73 Å", "Bader_charge_e": -1.44, "shift_from_the_mean_eV": -0.26}, {"is_this_atom's": true, "share": 0.67, "neighbours": "4 La at 2.37 to 2.45 Å", "Bader_charge_e": -1.36, "shift_from_the_mean_eV": 0.13}]}], "structure_in_r²SCAN": {"shape": "One O lies between the sites, with 4 La at 2.31 to 2.57 Å and 2 O at 2.89 to 2.94 Å. One Si lies 0.64 Å from a 7-fold site of La, with 4 O at 1.66 to 1.68 Å. A 6-fold site of O is empty, 2.21 Å from the O and 3.06 Å from the Si. A 4-fold site of O is empty, 1.18 Å from the O and 5.78 Å from the Si. The two empty sites are 3.14 Å apart. Those two atoms are 4.77 Å apart. Of the host's other atoms, these have drawn together: La–O from 3.68 to 3.07 Å. Of the host's other atoms, these have drawn apart: La–O from 2.45 to 3.38 Å and La–O from 2.45 to 3.26 Å. The empty site of O is of kind 1 of 2, which has 6 La at 2.73 Å in the perfect crystal. The empty site of O is of kind 2 of 2, which has 4 La at 2.37 to 2.45 Å in the perfect crystal.", "largest_force_eV_per_Å": 0.03, "nearest_and_most_shifted_atoms": {"columns": "atom, x, y and z (Å from the defect's middle), Bader charge (e), and initial-state shift (eV; La 3d, O 1s and Si 2p) from its own site in the perfect crystal, or for one of the defect's own atoms from its reference", "rows": ["O1 1.238 0.189 0.772 -1.39 +0.27", "Si2 -2.319 0.293 -2.410 +3.15 +0.17", "O3 -2.276 -1.275 -1.882 -1.57 +0.82", "O4 -0.953 1.099 -1.930 -1.56 +0.82", "O5 -3.761 1.091 -2.199 -1.55 +0.76", "O6 -2.250 0.232 -4.085 -1.54 +0.98", "La7 1.679 -2.048 1.169 +2.07 +0.19", "La8 3.459 1.425 1.160 +2.10 +0.55", "La9 -0.602 1.620 1.076 +2.11 +0.29", "La10 1.515 0.443 -1.724 +2.11 +0.41", "O11 3.304 1.355 3.569 -1.37 +0.36", "La12 1.484 0.333 4.590 +2.08 +0.32", "O13 -0.357 1.391 3.543 -1.37 +0.32", "O14 1.589 -1.826 3.569 -1.37 +0.45", "La15 -0.468 -3.100 -1.781 +2.08 +0.62", "La16 -2.621 -1.967 1.177 +2.10 +0.34", "O17 -0.525 -2.994 -4.137 -1.36 +0.48", "La18 1.511 -1.837 -4.830 +2.11 +0.53"]}, "references": {"Si_La(+1)": "One Si lies 0.91 Å from a 7-fold site of La, with 4 O at 1.65 to 1.68 Å."}, "primitive_cell_Å": ["3.9352 0.0000 0.0000", "-1.9676 3.4080 0.0000", "0.0000 0.0000 6.1270"], "supercell_matrix": [[2, 4, 0], [2, -2, 0], [-1, -2, -2]], "nearest_image_Å": 13.6}, "run_times": ["r²SCAN relaxation in VASP, with core levels and a triplet's single point, 2 runs (119 to 120 atoms): 2,745 to 3,946 s each on 16 vCPUs (AMD EPYC, Intel Xeon).", "r²SCAN relaxation of the perfect cell in VASP, with core levels (120 atoms): 1,021 s on 16 vCPUs (AMD EPYC).", "r²SCAN single point in VASP, and its Bader charges in critic2, 3 runs (119 to 120 atoms): 353 to 844 s each on 16 vCPUs (AMD EPYC).", "r²SCAN single points without a core hole and with each, in VASP, from a semilocal warm-up, 3 runs (119 to 120 atoms): 1,873 to 2,306 s each on 16 vCPUs (AMD EPYC, Intel Xeon).", "HSE06 single point without a core hole, in VASP, from a semilocal warm-up, 3 runs (119 to 120 atoms): 1,460 to 1,659 s each on 16 vCPUs (AMD EPYC, Intel Xeon).", "HSE06 single point with a core hole, in VASP, from a semilocal warm-up, 6 runs (119 to 120 atoms): 1,027 to 1,948 s each on 16 vCPUs (AMD EPYC, Intel Xeon).", "PBEsol single points without a core hole and with each, in VASP, from a semilocal warm-up, 3 runs (119 to 120 atoms): 431 to 1,007 s each on 16 vCPUs (AMD EPYC).", "PBEsol single point without a core hole, in VASP, from a semilocal warm-up (120 atoms): 292 s on 16 vCPUs (AMD EPYC)."]}